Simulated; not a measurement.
{"material": "Pbcn Mo₂C(010) on I4/mcm Zr₂Ni(110)", "family": "joints between two conductors", "design": {"substrate": "Zr2Ni", "film": "Mo2C", "fit": 1}, "method": "One abrupt interface between two stoichiometric slabs in vacuum, at 0 K, with the film strained to the substrate. Indices are on the axes of each space group's standard setting. Each crystal was relaxed beforehand in r²SCAN+rVV10 in VASP. The learned potential PET-MAD ranked its faces and endings, and with D3 chose the arrangement, and but for magnetic metals and some other magnets set the film's thinning and inner displacements and each slab's far face, which DFT holds as they are. r²SCAN+rVV10 in our DFT code (PAW, 480 eV, dipole correction) relaxed up to 6 Å on each side of the interface, and the same atoms of each slab alone, for up to three pairs of endings. The values are those of the pair with the highest work of separation less the cost of its two cuts, which is the potential's less what the bare slabs gain in DFT.", "check_against_measurements": {"summary": "The works were compared with published values for 30 pairs. The 6 pairs of solid elements, whose values rest on estimated surface energies, were 0.27 J/m² off (root mean square), but the 24 of a metal on a carbide, nitride or boride, mostly measured as liquid drops and then raised by 28% (the median by which the solid metals' calculated surface energies exceed their liquids' measured surface tensions), were 1.3 J/m² too high on average, and their differences hardly beat predicting none (1.15 against 1.26 J/m²). The work functions of 41 faces, nearly all of elements, were 0.31 eV off, and 0.11 eV too low on average. Works between other compounds, and the distance, are unchecked. About a fifth of the library was added after this comparison: most of its magnets, ordered alloys and semimetals, every crystal of over 24 atoms, and those with Pr, Nd or a noble gas.", "properties": {"work of separation": {"bar": "missed, with an error in a change of 1.18 J/m², against a bar of 0.45 and 1.44 for predicting no change", "least_change_taken_as_resolved": "1.45 J/m²"}, "contact potential": {"bar": "missed, with an error in a change of 0.41 eV, against a bar of 0.30 and 0.82 for predicting no change", "least_change_taken_as_resolved": "0.45 eV"}}}, "warnings": ["Nothing tests how far the two crystals would react in time, or whether this interface could be grown. Other faces, endings or oxygen contents can give very different values."], "caution": "Some of these results are doubtful; see the notes after them.", "substrate": {"formula": "Zr2Ni", "space_group": "I4/mcm", "lattice_lengths_A": [6.451, 6.451, 5.235], "face": "(110)", "cells_in_the_ending": 1, "outer_planes_before_relaxing": "Zr₂, Zr at 1.5 Å, Ni₂ at 2.3 Å", "on_the_relaxed_bare_face": "each element's outermost atom lies at a depth of 0.0 Å for Zr and 2.1 Å for Ni", "bare_work_function_eV": 3.49}, "film": {"formula": "Mo2C", "space_group": "Pbcn", "lattice_lengths_A": [4.721, 6.046, 5.207], "face": "(010)", "cells_in_the_ending": 1, "outer_planes_before_relaxing": "Mo₂C, Mo₂C at 1.5 Å", "on_the_relaxed_bare_face": "each element's outermost atom lies at a depth of 0.0 Å for C and 0.2 Å for Mo", "note": "The lattice lengths are the unstrained crystal's, and the bare levels the strained film's.", "bare_work_function_eV": 4.49}, "fit": "2 cells of Mo₂C(010) on 2 of Zr₂Ni(110), with [001] along [001], in 47.8 Å² and 84 atoms; the film is strained by +0.5% and −3.4% in the plane and +1.8% along its normal", "values": {"work_of_separation_J_per_m2": 5.23, "shortest_distance_across_A": 2.23, "contact_potential_eV": 1.0}, "standard_errors": {}, "definitions": {"work_of_separation_J_per_m2": "The energy to part the interface into two relaxed slabs, with the film still strained.", "shortest_distance_across_A": "The shortest distance between an atom of the substrate and one of the film.", "contact_potential_eV": "The film's work function less the substrate's, on the bare faces that join."}, "search": ["the learned potential PET-MAD, with D3's dispersion, relaxed 32 placings of 4 pairs of endings, and has a work of separation of 5.13 J/m² for this one", "Zr₂Ni ends, before relaxing and in one cell of its face, in Zr₂, Zr at 1.5 Å, Ni₂ at 2.3 Å", "Mo₂C ends, before relaxing and in one cell of its face, in Mo₂C, Mo₂C at 1.5 Å"], "other_endings": ["in the same DFT with Mo₂C ending in another arrangement of the same planes, which ranks 0.42 J/m² behind: contact potential +0.75 eV and work of separation 4.83 J/m², with a bare work function of 4.25 eV for Mo₂C and C–Zr nearest across (its joined cell's furthest atom, of Zr, moved 0.64 Å)", "in the same DFT with Zr₂Ni ending in Zr, Ni₂ at 0.8 Å, Zr at 1.6 Å and Mo₂C ending in another arrangement of the same planes, which ranks 1.05 J/m² behind: contact potential +0.61 eV and work of separation 4.20 J/m², with a bare work function of 3.63 eV for Zr₂Ni, a bare work function of 4.25 eV for Mo₂C and C–Ni nearest across (its joined cell's furthest atom, of Ni, moved 0.75 Å)"], "bonding": "shortest distance across 2.23 Å (C–Zr, the film's atom first); contacts within 1.17 times their covalent radii and 0.7 Å of both atoms' shortest: C–Zr 10.5 per nm² at 2.23–2.52 Å, Mo–Zr 20.9 per nm² at 2.69–3.44 Å", "structure": {"cell_A": [[5.235, 0.0, 0.0], [0.0, 9.123, 0.0], [0.0, 0.0, 38.4]], "symbols": "Zr Ni Ni Zr Zr Zr Zr Ni Ni Zr Zr Zr Zr Ni Ni Zr Zr Zr Zr Ni Ni Zr Zr Zr Zr Ni Ni Zr Zr Zr Zr Ni Ni Zr Zr Zr Mo Mo C C Mo Mo Mo Mo C C Mo Mo Mo Mo C C Mo Mo Mo Mo C C Mo Mo Mo Mo C C Mo Mo Mo Mo C C Mo Mo Mo Mo C C Mo Mo Mo Mo C C Mo Mo", "substrate_atoms": 36, "positions_from_the_learned_potential_A": [[5.23, 2.28, 6.92], [3.92, 4.56, 7.56], [1.3, 4.57, 7.56], [2.62, 2.28, 8.4], [5.23, 3.77, 9.81], [5.23, 0.79, 9.81], [2.62, 2.28, 11.34], [1.31, 4.56, 12.14], [3.93, 4.56, 12.14], [0.0, 2.28, 12.92], [2.64, 3.79, 14.42], [2.6, 0.8, 14.41], [0.01, 2.29, 15.9], [4.06, 4.53, 16.71], [1.48, 4.53, 16.71], [2.61, 2.25, 17.81], [0.47, 3.69, 18.96], [4.86, 0.78, 18.7], [2.62, 6.85, 6.92], [1.31, 0.0, 7.56], [3.92, 0.0, 7.56], [5.23, 6.84, 8.4], [2.61, 8.33, 9.81], [2.61, 5.35, 9.81], [5.23, 6.84, 11.34], [3.93, 0.0, 12.14], [1.31, 0.0, 12.14], [2.62, 6.84, 12.92], [5.22, 8.32, 14.41], [0.02, 5.33, 14.43], [2.63, 6.8, 15.97], [1.23, 9.08, 16.65], [3.77, 9.08, 16.62], [0.01, 6.78, 17.66], [2.18, 8.34, 19.07], [3.04, 5.37, 19.05], [3.41, 5.85, 31.22], [1.61, 7.78, 31.22], [5.13, 6.82, 31.48], [2.51, 4.54, 29.87], [0.78, 5.71, 29.83], [4.24, 7.93, 29.83], [1.61, 7.94, 28.33], [3.41, 5.7, 28.33], [5.13, 4.54, 28.32], [2.51, 6.82, 26.78], [4.24, 7.98, 26.77], [0.78, 5.66, 26.77], [3.39, 5.66, 25.25], [1.63, 7.97, 25.27], [5.13, 6.81, 25.27], [2.46, 4.53, 23.73], [0.71, 5.67, 23.69], [4.31, 7.96, 23.72], [1.7, 7.95, 22.26], [3.35, 5.69, 22.24], [4.99, 4.46, 22.04], [2.54, 6.84, 20.69], [4.41, 7.86, 20.75], [0.68, 5.83, 20.73], [3.41, 1.29, 31.22], [1.61, 3.22, 31.22], [5.13, 2.26, 31.48], [2.51, 9.1, 29.87], [0.78, 1.15, 29.83], [4.24, 3.37, 29.83], [1.61, 3.38, 28.33], [3.41, 1.13, 28.33], [5.13, 9.1, 28.32], [2.51, 2.26, 26.78], [4.24, 3.42, 26.77], [0.78, 1.1, 26.77], [3.41, 1.09, 25.29], [1.61, 3.43, 25.28], [5.12, 2.27, 25.27], [2.56, 9.1, 23.75], [0.83, 1.15, 23.76], [4.19, 3.37, 23.68], [1.5, 3.39, 22.27], [3.49, 1.09, 22.23], [0.02, 0.03, 22.16], [3.05, 1.18, 19.99], [3.67, 3.18, 20.66], [1.19, 1.28, 20.8]], "relaxed_positions_A": [[5.23, 2.28, 6.92], [3.92, 4.56, 7.56], [1.3, 4.57, 7.56], [2.62, 2.28, 8.4], [5.23, 3.77, 9.81], [5.23, 0.79, 9.81], [2.62, 2.28, 11.34], [1.31, 4.56, 12.14], [3.93, 4.56, 12.14], [0.0, 2.28, 12.92], [2.65, 3.77, 14.43], [2.58, 0.8, 14.41], [0.02, 2.29, 15.91], [4.05, 4.53, 16.7], [1.47, 4.54, 16.71], [2.63, 2.23, 17.79], [0.51, 3.72, 18.92], [4.87, 0.77, 18.69], [2.62, 6.85, 6.92], [1.31, 0.0, 7.56], [3.92, 0.0, 7.56], [5.23, 6.84, 8.4], [2.61, 8.33, 9.81], [2.61, 5.35, 9.81], [5.23, 6.84, 11.34], [3.93, 0.0, 12.14], [1.31, 0.0, 12.14], [2.62, 6.84, 12.92], [5.2, 8.33, 14.42], [0.02, 5.32, 14.42], [2.6, 6.8, 15.97], [1.21, 9.06, 16.64], [3.76, 9.07, 16.63], [-0.02, 6.78, 17.62], [2.16, 8.31, 19.05], [3.07, 5.37, 19.08], [3.42, 5.87, 31.25], [1.62, 7.8, 31.26], [5.13, 6.84, 31.51], [2.52, 4.56, 29.9], [0.79, 5.73, 29.86], [4.24, 7.95, 29.86], [1.62, 7.96, 28.36], [3.41, 5.71, 28.37], [5.13, 4.56, 28.35], [2.52, 6.84, 26.81], [4.25, 8.0, 26.8], [0.79, 5.68, 26.8], [3.4, 5.69, 25.28], [1.64, 7.98, 25.29], [5.14, 6.84, 25.3], [2.48, 4.54, 23.75], [0.71, 5.69, 23.73], [4.32, 7.99, 23.74], [1.68, 7.94, 22.29], [3.38, 5.72, 22.27], [5.0, 4.46, 22.1], [2.55, 6.84, 20.69], [4.4, 7.9, 20.77], [0.69, 5.84, 20.79], [3.42, 1.31, 31.25], [1.62, 3.24, 31.26], [5.13, 2.28, 31.51], [2.52, 9.12, 29.9], [0.79, 1.17, 29.86], [4.24, 3.39, 29.86], [1.62, 3.4, 28.36], [3.41, 1.15, 28.37], [5.13, 9.12, 28.35], [2.52, 2.28, 26.81], [4.25, 3.44, 26.8], [0.79, 1.11, 26.8], [3.42, 1.1, 25.33], [1.62, 3.46, 25.32], [5.14, 2.28, 25.3], [2.56, 9.13, 23.76], [0.85, 1.18, 23.76], [4.19, 3.37, 23.73], [1.51, 3.41, 22.27], [3.51, 1.12, 22.24], [0.04, 0.06, 22.18], [3.08, 1.12, 20.02], [3.75, 3.2, 20.69], [1.21, 1.29, 20.81]], "largest_force_eV_per_A": 0.026}, "notes_on_the_results": {"warnings": ["The joined cell has rearranged, moving an atom of C in Mo₂C by 1.4 Å, and another search could end elsewhere."]}, "run_times": ["structure search with the learned potential PET-MAD and D3 (84 atoms): 134 s on 16 vCPUs (AMD EPYC).", "r²SCAN+rVV10 relaxation of a slab in our DFT code, 7 runs (36 to 84 atoms): 57 to 400 s each on 16 vCPUs (AMD EPYC, Intel Xeon).", "r²SCAN+rVV10 single point of a slab in our DFT code, 7 runs (36 to 84 atoms): 24 to 199 s each on 16 vCPUs (AMD EPYC, Intel Xeon)."]}